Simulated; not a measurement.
{"title": "HCl splitting its H–Cl bond, from starts over ZrF₅ and O, on fluorinated monoclinic ZrO₂(-111), with 18.0 F per nm²", "sort": "a cation's further halogenation", "process": "chemical etching, by neutral molecules or atoms in a vacuum, with no ions, light or solvent", "equation": "*ZrF₅ + HCl(g) → *ZrF₅–Cl + H (on 1 O)", "notation": "A star marks an atom that is bound to the rest of the solid, a dot a dangling bond, and (g) one molecule or atom in the gas. A cation is written with every halogen that touches it, shared ones included, and without its other anions, so that isn't its valence.", "surface": "fluorinated monoclinic ZrO₂(-111), with 18.0 F per nm².", "molecules": ["HCl, hydrogen chloride"], "series": [{"series": "A molecule parts over two of the surface's atoms (the proton's relay: none; the surface: fluorinated monoclinic ZrO₂(-111), with 18.0 F per nm²; the site: 1; the cation's halogens: F₅; the atoms to which its halves are drawn: Zr and O)", "what_changes": "the etchant", "here": "HCl"}, {"series": "A molecule parts over two of the surface's atoms (the etchant: HCl; the proton's relay: none; the cation's halogens: F₅; the atoms to which its halves are drawn: a cation and O)", "what_changes": "the surface and its site", "here": "fluorinated monoclinic ZrO₂(-111), with 18.0 F per nm²; site 1, Zr and O"}], "method": {"slab": "The slab was cut from the bulk crystal, with 3 trilayers, of which the lowest is held. Some of the top layer's O were each exchanged for two F, at places that were sought with the learned potential PET-MAD and ranked in r²SCAN+rVV10. That layer is an oxyfluoride, with about a quarter of the F below the surface. Its back has the same ending, which is held too. For this record DFT relaxed all but the 48 held atoms of the slab's 132 (Zr₃₆O₄₈F₄₈), in a periodic cell of 11.97 by 12.18 Å at 114° (1.33 nm²) that is 27.5 Å high. The cell's sides and the held atoms' places were set beforehand, with our DFT code, another plane-wave PAW code.", "dft": "Plane-wave PAW DFT in VASP 6.6.1, with a cutoff of 500 eV, the Γ point alone, Gaussian smearing of 0.01 eV and a dipole correction. Each gas is one molecule in a box, at the same cutoff. The PAW datasets are VASP's Cl_h, F_GW_new, H_GW, O_GW_new and Zr_sv_GW, whose projectors are applied in real space on slabs. Structures were converged on r²SCAN+rVV10's own forces, to 0.03 eV/Å unless a doubt says otherwise, by our optimiser, in which a learned potential only chooses the next point. A few later relaxations took BFGS steps instead. Each energy is then a single point from a fresh start, with its total moment held at a whole number. Where a closed shell on a slab had orbitals that polarise easily, or a narrow gap, a start with opposed moments was tried too, and a triplet if that won, if the gap was narrow or, in r²SCAN+rVV10, if one atom had filled and empty levels close together. A molecule with a small gap was tried at other total moments. Other methods began from r²SCAN+rVV10's moments, and on a slab kept an open shell's total. The lowest state is given, and that search can miss a lower one. The values in HSE06-D3(BJ), rev-vdW-DF2 and RPBE are such single points on r²SCAN+rVV10's structures, and not those methods' own minima or saddles. RPBE has no dispersion term, so can put a state that dispersion binds, as it does a large adsorbed molecule, far too high. Short launches in RPBE start each run, seed its spins, and print the charges of r²SCAN+rVV10's orbitals, which they then hold still. Their energies and forces, of which VASP can warn, aren't used. HSE06's exact exchange is on VASP's coarser grid (PRECFOCK = Fast), which by an estimate puts about 1% of such cases off by 0.02 to 0.05 eV, or over 10% of a small value.", "search": "Paths were searched with the potential PET-MAD (PET-MAD-S 1.6, learned from r²SCAN without spin), with D3(BJ) added. From 3 choices of reacting atoms it relaxed 100 poses with the bonds half made, tried to climb from 6 of them to saddles, and drove the bonds from 26 other starts, and found 7 paths, repeats included. 3 of the lowest paths were then tried in DFT. The record gives one that runs downhill from the gas if there is one, and otherwise the lowest, preferring those without side reactions. Each saddle has a negative curvature in DFT, and was followed down on both sides. A lower path, or another reaction altogether, may exist. Any barrier between the gas and the path's start wasn't searched for in DFT. Beside those counts, a second search from 22 new starts, with another learned potential, offered DFT two further paths.", "zero_point_terms": "They are harmonic, from the vibrations of 6 atoms at and around the reacting bonds, with all the others held. DFT's are from central differences of 0.03 Å, which soften the turning of an X–H, so that a free H₂'s or HF's reads up to about 200i cm⁻¹. "}, "known_errors": ["This sort of step hasn't been checked against measurements. Where 17 saddles from the same search were set against experiments, mostly for small molecules on silicon and metals, r²SCAN+rVV10's energy from the gas was off by 0.38 eV on average (70% of their mean size), and too low in 16. These checks, and any counts of repeated searches, are from calculations in our DFT code, another code. The quickest 26 of 28 steps that were searched afresh in both codes had the same sort of outcome, though in one a search found only a part of the path. Their r²SCAN+rVV10 barriers and other energies differed by a mean 0.018 eV (under 2%), and by at most 0.05 eV but for two reaction energies (0.13 and 0.28 eV), whose searches probably found different products. The other 2 weren't compared.", "In a random 44 steps with a whole barrier, a harder search from another seed moved that by a mean 0.04 eV (3%), and lowered no highest saddle by over 0.05 eV, but in two it found only a barrier 0.3 or 0.5 eV (5 or 48%) higher. Of eight with a partial or stray path, it lowered one by 1.05 eV (75% of those barriers' mean). Of 11 with no barrier, it gave a saddle in one. ", "Energies are electronic ones, extrapolated to no smearing, with no zero-point, thermal or entropy terms and no spin–orbit coupling. They hold for this slab and coverage, and the slab's size wasn't varied for this case."], "doubts": ["Some of these results are doubtful; see the notes after them."], "reacting_bonds": {"mechanism_searched": "The molecule's Cl goes to Zr. Its H is drawn towards O, but may end elsewhere.", "site_and_mechanism": "over two bonded atoms", "bonds_to_form": ["Zr112–Cl133"], "bonds_to_break": ["Cl133–H134"], "pairs_that_the_search_drew_together": ["O109–H134"], "bonds_free_to_break_or_stay": ["Zr112–O109"]}, "outcome": "One saddle was found on the path. The reacting atom loses a halogen on the way, so the path doesn't end in the named product.", "values": [{"quantity": "barrier, on a path to another product", "definition": "The energy of the saddle less that of the path's start.", "eV": {"r²SCAN+rVV10": 1.53, "HSE06-D3(BJ)": 1.6, "rev-vdW-DF2": 1.46, "RPBE": 1.16}}, {"quantity": "saddle's energy from the gas, on a path to another product", "definition": "The energy of the saddle less that of the reactants apart. It's negative where the saddle lies below the gas's level.", "eV": {"r²SCAN+rVV10": 1.15, "HSE06-D3(BJ)": 1.22, "rev-vdW-DF2": 1.16, "RPBE": 1.46}}, {"quantity": "reverse barrier, with further reactions", "definition": "The energy of the saddle less that of the path's end. It isn't that of the equation as written, since other bonds have changed too (in the path's end, F102–Zr112 parted).", "eV": {"r²SCAN+rVV10": 0.26, "HSE06-D3(BJ)": 0.36, "rev-vdW-DF2": 0.34, "RPBE": 0.73}}, {"quantity": "largest rise, on a path to another product", "definition": "Each method's own largest rise from one state to a later one, between the reactants and the products, among the states that it calculated. In r²SCAN+rVV10 it's from the path's start to the saddle.", "eV": {"r²SCAN+rVV10": 1.53, "HSE06-D3(BJ)": 1.6, "rev-vdW-DF2": 1.46, "RPBE": 1.46}}, {"quantity": "adsorption energy", "definition": "The energy of the path's start less that of the reactants apart. It's negative where the gas binds, before it reacts. Only places near the reacting sites were searched.", "eV": {"r²SCAN+rVV10": -0.38, "HSE06-D3(BJ)": -0.39, "rev-vdW-DF2": -0.3, "RPBE": 0.3}}, {"quantity": "reaction energy, with further reactions", "definition": "The energy of the path's end less that of the reactants apart. It's negative where the step releases energy. The product is the minimum in which this path ends, and may not be the lowest. It isn't that of the equation as written, since other bonds have changed too (in the path's end, F102–Zr112 parted).", "eV": {"r²SCAN+rVV10": 0.89, "HSE06-D3(BJ)": 0.85, "rev-vdW-DF2": 0.83, "RPBE": 0.73}}, {"quantity": "reaction energy to the lowest product found"}], "notes": ["No rate is given, since the barrier or the vibrations that were calculated don't support one."], "states": {"about": "All of these are r²SCAN+rVV10's, unless a key names another method. An atom's number is its place in the cell, and a bonded neighbour is any atom within about 1.3 times the sum of the covalent radii, which at a saddle can be a mere contact. Energies count from the surface before the step, with any arriving gas far away. An imaginary wavenumber is from DFT's curvature along a direction that the optimiser's model gave, so its size is roughly a lower limit. Stiff vibrations are the harmonic ones above 1300 cm⁻¹, of the atoms around the reacting bonds alone. A slab's gap and edges are those of the whole thin slab at its k-points, surface states and underside included, so they aren't the material's own. Where a molecule has no bound empty level, its LUMO is a state of its box. The dipole is the whole cell's, and is positive where its positive end is on top. Bader's charges are from VASP's smooth valence density, in basins that critic2 found, and in tests lay up to 0.23 e from those of our DFT code (about 6% of Si's, and 10% of H's). ", "in_order": [{"state": "the surface before the step", "is": "a minimum", "lengths_Å": {"Zr112–O109": 2.04}, "bonded_neighbours_Å": {"O109": "Zr103 1.97, Zr112 2.04, Zr107 2.16", "Zr112": "F131 1.89, F102 2.20, F118 2.23, F121 2.33, F117 2.41, O109 2.04, O88 2.17, O86 2.19"}, "bader_charges_e": {"O109": -1.27, "Zr112": 2.78}, "gap_eV": {"r²SCAN+rVV10": 4.71, "HSE06-D3(BJ)": 5.85}, "band_edges_from_the_vacuum_eV": {"r²SCAN+rVV10": {"highest_filled": -9.62, "lowest_empty": -4.91}, "HSE06-D3(BJ)": {"highest_filled": -10.49, "lowest_empty": -4.64}}, "dipole_e_Å": 0.03}, {"state": "the arriving gas", "is": "a molecule of HCl", "lengths_Å": {"Cl133–H134": 1.28}, "stiff_vibrations_per_cm": [2979], "bonded_neighbours_Å": {"Cl133": "H134 1.28", "H134": "Cl133 1.28"}, "bader_charges_e": {"Cl133": -0.3, "H134": 0.3}, "homo_lumo_gap_eV": {"r²SCAN+rVV10": 7.79, "HSE06-D3(BJ)": 8.3}}, {"state": "the path's start", "is": "a minimum", "energy_eV": -0.38, "lengths_Å": {"Zr112–Cl133": 4.4, "Cl133–H134": 1.29, "O109–H134": 3.16, "Zr112–O109": 2.04}, "stiff_vibrations_per_cm": [2793], "bonded_neighbours_Å": {"O109": "Zr103 1.97, Zr112 2.04, Zr107 2.15", "Zr112": "F131 1.89, F102 2.20, F118 2.23, F121 2.32, F117 2.39, O109 2.04, O88 2.18, O86 2.19", "Cl133": "H134 1.29, Zr103 3.10", "H134": "Cl133 1.29"}, "bader_charges_e": {"O109": -1.27, "Zr112": 2.78, "Cl133": -0.34, "H134": 0.39, "sum over the atoms from the gas": 0.05}, "gap_eV": {"r²SCAN+rVV10": 4.56, "HSE06-D3(BJ)": 5.56}, "dipole_e_Å": 0.13, "other_bonds_since_the_reactants": "Zr103–Cl133 formed"}, {"state": "the saddle", "is": "a saddle", "energy_eV": 1.15, "lengths_Å": {"Zr112–Cl133": 2.48, "Cl133–H134": 1.78, "O109–H134": 1.06, "Zr112–O109": 2.23}, "angles_deg": {"H134–Cl133–Zr112": 64, "O109–Zr112–Cl133": 70}, "stiff_vibrations_per_cm": [2179], "bonded_neighbours_Å": {"O109": "H134 1.06, Zr103 2.07, Zr112 2.23, Zr107 2.23", "Zr112": "F131 1.87, F118 2.11, F121 2.21, F117 2.28, F102 2.30, O109 2.23, O88 2.68, Cl133 2.48", "Cl133": "Zr112 2.48", "H134": "O109 1.06"}, "bader_charges_e": {"O109": -1.34, "Zr112": 2.74, "Cl133": -0.54, "H134": 0.63, "sum over the atoms from the gas": 0.09}, "gap_eV": {"r²SCAN+rVV10": 3.9, "HSE06-D3(BJ)": 4.84}, "dipole_e_Å": -0.07, "other_bonds_since_the_reactants": "O86–Zr112, O88–Zr112 and Zr106–F124 parted"}, {"state": "the path's end", "is": "a minimum", "energy_eV": 0.89, "lengths_Å": {"Zr112–Cl133": 2.32, "Cl133–H134": 2.38, "O109–H134": 0.99, "Zr112–O109": 2.25}, "stiff_vibrations_per_cm": [3340], "bonded_neighbours_Å": {"O109": "H134 0.99, Zr103 2.15, Zr107 2.19, Zr112 2.25", "Zr112": "F131 1.87, F118 2.09, F121 2.14, F117 2.26, O109 2.25, Cl133 2.32", "Cl133": "Zr112 2.32", "H134": "O109 0.99"}, "bader_charges_e": {"O109": -1.35, "Zr112": 2.7, "Cl133": -0.52, "H134": 0.69, "sum over the atoms from the gas": 0.17}, "gap_eV": {"r²SCAN+rVV10": 4.5, "HSE06-D3(BJ)": 5.46}, "dipole_e_Å": 0.01, "other_bonds_since_the_reactants": "O86–Zr103 formed, and O86–Zr112, O88–Zr112, F102–Zr112, Zr106–F124 and Zr107–F125 parted"}]}, "structures": {"about": "Positions in Å of the reacting groups and the atoms that hold them, with the vacuum along +z. The minima and saddles are r²SCAN+rVV10's. The slab is periodic in its plane, so two bonded atoms may be printed a cell apart.", "the path's start": "Zr103 10.17 -0.34 14.70; Zr107 7.61 2.00 14.71; O109 9.70 1.55 14.93; Zr112 10.56 3.39 15.10; Cl133 9.64 -0.02 17.74; H134 8.45 0.46 17.62", "the saddle": "Zr103 10.10 -0.34 14.69; Zr107 7.56 2.10 14.73; O109 9.66 1.59 15.31; Zr112 10.52 3.57 15.85; Cl133 10.15 2.22 17.90; H134 9.65 1.47 16.36", "the path's end": "Zr103 10.39 -0.03 14.51; Zr107 7.64 2.12 14.58; O109 9.65 1.77 15.40; Zr112 10.36 3.64 16.43; Cl133 9.95 2.37 18.33; H134 9.42 1.33 16.25"}, "notes_on_the_results": {"doubts": ["By the path's end, F102–Zr112 parted too. The search didn't ask for that, and the energies include it.", "Another proposed path, which might be lower, came to nothing in DFT. It reacted in another way first.", "On this path Zr112 moves by 1.4 Å and parts from O88, O86 and F102, so the values include pulling it from its site. The molecule may split more easily in another way."]}, "run_times": ["search for the step's paths with the learned potential PET-MAD and D3(BJ), 2 runs (134 atoms): 2,719 to 5,444 s each on 16 vCPUs (Intel Xeon).", "starts for a second search with the learned potential PET-MAD and D3(BJ) (134 atoms): 374 s on 8 vCPUs (AMD EPYC).", "searches for saddles and their ends with a learned potential, and not DFT (134 atoms): 72 s on one shared H100.", "single points on a second search's paths with the learned potential PET-MAD and D3(BJ) (134 atoms): 180 s on 4 vCPUs (AMD EPYC).", "r²SCAN+rVV10 relaxation in VASP, with the learned potential PET-MAD choosing the steps, 6 runs (132 to 134 atoms): 545 to 1,525 s each on 32 vCPUs (AMD EPYC).", "r²SCAN+rVV10 single point in VASP, after a rough start in RPBE, 13 runs (132 to 134 atoms): 314 to 787 s each on 32 vCPUs (AMD EPYC, Intel Xeon).", "r²SCAN+rVV10 relaxation of a molecule in VASP, with the learned potential PET-MAD choosing the steps (2 atoms): 57 s on 8 vCPUs (AMD EPYC).", "r²SCAN+rVV10 single point of a molecule in VASP, after a rough start in RPBE (2 atoms): 91 s on 8 vCPUs (AMD EPYC).", "r²SCAN+rVV10 search for saddles and their ends in VASP, with the learned potential PET-MAD choosing the steps, 2 runs (134 atoms): 4,362 to 13,055 s each on 32 vCPUs (AMD EPYC).", "search for the lowest product with the learned potential PET-MAD and D3(BJ) (134 atoms): 606 s on 16 vCPUs (AMD EPYC).", "r²SCAN+rVV10 relaxation in VASP, by BFGS steps (134 atoms): 3,582 s on 32 vCPUs (AMD EPYC).", "rev-vdW-DF2 single point in VASP, after a rough start in RPBE, 8 runs (132 to 134 atoms): 395 to 609 s each on 16 vCPUs (AMD EPYC, Intel Xeon).", "RPBE single point in VASP, after a rough start in RPBE, 8 runs (132 to 134 atoms): 257 to 536 s each on 16 vCPUs (AMD EPYC, Intel Xeon).", "HSE06-D3(BJ) single point in VASP, after a rough start in RPBE, 8 runs (132 to 134 atoms): 1,744 to 6,327 s each on 32 vCPUs (AMD EPYC, Intel Xeon).", "rev-vdW-DF2 single point of a molecule in VASP, after a rough start in RPBE (2 atoms): 48 s on 8 vCPUs (AMD EPYC).", "RPBE single point of a molecule in VASP, after a rough start in RPBE (2 atoms): 26 s on 8 vCPUs (AMD EPYC).", "HSE06-D3(BJ) single point of a molecule in VASP, after a rough start in RPBE (2 atoms): 37 s on 8 vCPUs (AMD EPYC).", "r²SCAN+rVV10 force constants by finite differences in VASP, 7 runs (132 to 134 atoms): 4,935 to 7,813 s each on 32 vCPUs (AMD EPYC, Intel Xeon).", "r²SCAN+rVV10 force constants by finite differences in VASP (2 atoms): 359 s on 8 vCPUs (AMD EPYC)."]}